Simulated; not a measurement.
{"property": "migration barrier of a dopant or an impurity", "host": "NiSi", "host_structure": "orthorhombic", "guest": "Zn", "defect": "Zn on a site of Ni, paired with a vacancy of Ni", "definition": "The highest point of the lowest path that was found on which the guest can travel without end in at least one direction, counted from the defect's lowest form (a form is a relaxed local minimum). As for diffusion in equilibrium, the path needn't pass through that form, though a guest that starts there has to get out of it first. Only paths on which the vacancy stays within 4.3 Å of the guest's site count, so the path has any way that the vacancy needs round the guest as well as their exchange. At most one host atom may be on a site of another element, and it has to stay near the guest. It leaves out the energy to form the vacancy.", "method": "Plane-wave PAW DFT in our DFT code, on the host's r²SCAN lattice, with the supercell fixed and all atoms free. Forms were relaxed from many starts and joined by climbing-image elastic bands, in r²SCAN at 420 eV, in 96 sites with 2×2×2 k-points. In all it took 50 relaxations and 94 bands in r²SCAN. r²SCAN's barrier is from single points on the deciding structures, at 520 eV with 4×4×4 k-points. It has no spin polarisation. There is no zero-point, thermal, spin–orbit or added dispersion term.", "known_errors": "r²SCAN missed 10 measured activation energies of solutes in Cu and Al by 0.23 eV on average (at worst 0.56 too low). No other host was checked. The search can miss a lower form or path. A second one, with other random starts and twice the effort, moved 3 of 97 barriers by over 0.1 eV. VASP, on the same structures, came within 0.02 eV of 18 r²SCAN barriers of closed-shell defects in hosts with a gap, on average, and 0.11 at worst.", "migration_barrier_eV": {"r2SCAN": 2.4}, "r2SCAN_barrier_is_for_travel": "along [0 1 0]", "highest_hop_in_which_the_guest_moves": {"top_over_the_lowest_form_eV": {"r2SCAN": 2.4}, "top_over_its_own_lower_end_in_r2SCAN_as_relaxed_eV": 2.19}, "directions": {"about": "These are r²SCAN's as relaxed, and those by extent count from form A. Directions and planes are in the conventional cell, and stand for their equivalents, which together may span more dimensions than one path does. All but the lowest had a lighter search, and so are upper bounds.", "r2SCAN_barriers_by_extent_of_travel_eV": {"along [0 1 0]": 2.39, "within the (1 0 0) plane": 2.53, "in all three dimensions": 2.69}}, "path": {"about": "Structures and energies here are r²SCAN's as relaxed, before the final single points, and energies count from form A. A letter stands for all of a form's copies by symmetry, and a hop may be taken either way. Up to five of the lowest forms are listed, with those on the path. Other atoms than those named may lie well off their sites.", "forms": {"A": {"r2SCAN_energy_eV": 0.0, "is": "Zn on a site of Ni, with a site of Ni empty 3.9 Å from its own. Nearest to the guest are 6 Si at 2.37 to 2.58 Å and 4 Ni at 2.58 to 2.70 Å."}, "B": {"r2SCAN_energy_eV": 0.02, "is": "Zn on a site of Ni, with a site of Ni empty 4.2 Å from its own. Nearest to the guest are 6 Si at 2.38 to 2.59 Å and 4 Ni at 2.59 to 2.75 Å."}, "C": {"r2SCAN_energy_eV": 0.11, "is": "Zn on a site of Ni, with a site of Ni empty 4.3 Å from its own. Nearest to the guest are 6 Si at 2.38 to 2.56 Å and 4 Ni at 2.56 to 2.68 Å."}, "D": {"r2SCAN_energy_eV": 0.12, "is": "Zn on a site of Ni, with a site of Ni empty 4.2 Å from its own. Nearest to the guest are 6 Si at 2.45 to 2.59 Å and 4 Ni at 2.59 to 2.66 Å."}, "E": {"r2SCAN_energy_eV": 0.14, "is": "Zn on a site of Ni, with a site of Ni empty 4.1 Å from its own. Nearest to the guest are 6 Si at 2.40 to 2.65 Å and 4 Ni at 2.55 to 2.67 Å."}, "F": {"r2SCAN_energy_eV": 0.14, "is": "Zn on a site of Ni, with a site of Ni empty 2.7 Å from its own. Nearest to the guest are 6 Si at 2.40 to 2.54 Å and 3 Ni at 2.58 to 2.62 Å."}, "G": {"r2SCAN_energy_eV": 0.2, "is": "Zn on a site of Ni, with a site of Ni empty 3.4 Å from its own. Nearest to the guest are 6 Si at 2.39 to 2.55 Å and 4 Ni at 2.60 to 2.70 Å."}}, "hops": [{"hop": 1, "between": ["F", "G"], "largest_moves": "Ni by 2.8 Å", "r2SCAN_energies_along_it_eV": [0.14, 0.4, 1.12, 1.8, 2.08, 1.69, 1.09, 0.42, 0.21]}, {"hop": 2, "between": ["G", "G"], "largest_moves": "Zn by 3.2 Å", "r2SCAN_energies_along_it_eV": [0.2, 0.43, 0.88, 1.67, 2.24, 2.39, 2.23, 1.67, 0.87, 0.42, 0.21], "is_the_highest": true}, {"hop": 3, "between": ["F", "F"], "largest_moves": "Zn by 2.6 Å", "r2SCAN_energies_along_it_eV": [0.14, 0.33, 0.86, 1.07, 0.92, 0.58, 0.3, 0.14]}], "a_sequence_of_hops_that_repeats": [1, 2, 1, 3], "at_the_highest_saddle": "Nearest to the guest are 1 Si at 2.12 Å, 1 Ni at 2.20 Å, 3 Si at 2.39 to 2.41 Å and 2 Ni at 2.61 Å.", "r2SCAN_top_of_the_lowest_path_found_that_passes_through_A_as_relaxed_eV": 2.44}, "r2SCAN_as_relaxed_by_sites_in_the_supercell_eV": {"96": 2.39}, "structures": {"about": "The cells are the host's r²SCAN ones. The atoms are those within 4.5 Å of the guest, in Å from it, as r²SCAN relaxed them. The saddle needn't lie beside the lowest form.", "space_group": "Pnma (62)", "conventional_cell_ang": [[5.101, 0.0, 0.0], [0.0, 3.352, 0.0], [0.0, 0.0, 5.566]], "supercell_ang": [[0.0, 0.0, -11.131], [0.0, -10.057, -5.566], [-10.202, 0.0, -5.566]], "lowest_form": ["Zn 0.00 0.00 0.00", "Si -1.77 -0.05 -1.58", "Si 1.67 1.71 -0.60", "Si -1.00 -1.81 1.35", "Si 1.65 -1.80 -0.55", "Si -0.90 1.69 1.63", "Ni 2.47 -0.03 0.72", "Si 0.88 0.10 2.43", "Ni -2.52 -0.04 0.71", "Ni -0.09 1.61 -2.08", "Ni -0.08 -1.74 -2.07", "Ni -0.01 3.24 0.07", "Ni 0.00 -3.41 0.04", "Si 0.87 -0.07 -3.34", "Si 3.41 -0.05 -1.47", "Ni -0.09 -1.67 3.50", "Si -3.50 1.62 -0.55", "Si -3.50 -1.73 -0.53", "Si -1.67 3.29 -1.46", "Ni 2.46 1.62 -2.76", "Si 0.88 3.23 2.30", "Ni 2.46 -1.74 -2.74", "Si -1.67 -3.43 -1.48", "Ni 2.46 -1.73 2.82", "Ni 2.51 1.64 2.83", "Si 0.87 -3.39 2.26", "Ni -2.64 1.66 -2.78", "Ni -2.64 -1.78 -2.75", "Ni -2.55 3.27 0.73", "Ni -2.69 1.61 2.86", "Ni 2.55 3.32 0.74", "Ni -2.67 -1.74 2.83", "Ni 2.55 -3.43 0.73", "Ni -2.58 -3.43 0.72", "Si -1.68 -0.04 4.07"], "highest_saddle": ["Zn 0.00 0.00 0.00", "Si -0.30 0.00 2.09", "Ni 0.67 -0.01 -2.10", "Si 2.36 -0.01 -0.37", "Si -0.90 1.76 -1.37", "Si -0.90 -1.76 -1.37", "Ni -1.83 1.61 0.91", "Ni -1.83 -1.62 0.91", "Si -2.80 -0.01 -0.40", "Ni -1.90 -0.01 -2.59", "Si 1.58 1.67 2.46", "Si 1.58 -1.69 2.46", "Si -0.23 3.21 1.50", "Si -0.22 -3.22 1.49", "Ni 3.26 1.67 0.93", "Ni 3.26 -1.68 0.93", "Ni -2.10 -0.01 3.19", "Si 1.58 1.74 -3.15", "Si 1.58 -1.75 -3.15", "Ni 0.64 3.42 -1.91", "Ni 0.63 -3.42 -1.91", "Si 2.25 3.29 -0.31", "Si 2.25 -3.31 -0.31", "Ni 0.72 0.00 3.95", "Ni 3.18 -0.01 -2.55", "Si -0.25 0.00 -4.17", "Si -2.77 3.32 -0.34", "Si -2.77 -3.33 -0.34", "Ni 3.20 -0.01 3.05"]}, "warnings_in_any_run_including_those_set_aside": {"cutoff_below_recommended": "The cutoff of 420 eV is below the recommended 500 eV.", "neb_end_point": "The last end point is at least 2.083 eV higher than another geometry on the same side of the energy maximum, so the barrier from this end point is underestimated."}, "run_times": ["a stretch of the search, which is many r²SCAN relaxations and elastic bands, in our DFT code, 7 runs (95 atoms): 5,467 to 6,478 s each on 16 vCPUs (AMD EPYC).", "r²SCAN single point, at the higher cutoff and on the finer mesh, in our DFT code, 7 runs (95 atoms): 131 to 239 s each on 16 vCPUs (AMD EPYC, Intel Xeon)."]}